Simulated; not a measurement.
{"formula": "Ba2Be2UO6", "space_group": "R-3m", "property": "magnetic ground state among collinear orders", "method": {"name": "r²SCAN+U (U = 1 eV on uranium)", "program": "dft", "known_error": "On oxides and halides of Ce and uranium we have tested it on only two measured magnets, which are too few to give its error."}, "notes": ["The moments are spins alone, and a site's is that within a sphere whose radius is about 0.4 of its atom's shortest bond.", "The values with spin–orbit coupling rest on a further run, with no atom moved and the spins started along c. All the others leave it out. A small change in an actinide's spin doesn't show that the coupling matters little.", "The moments on uranium are the spins alone, without the orbital moment, which opposes the spin and is usually as large or larger. The real moments on uranium, and their order, may be quite different, or they may vanish.", "In our tests on UO₂, CeO₂ and CeF₃, the gap in r²SCAN+U was about 1 to 3 eV too narrow (against the measured gaps in Chen and Kaltsoyannis, J. Phys. Chem. C 126, 11426, 2022; Lukens et al., Chemical Science, 2023; and Itoh et al., Journal of Luminescence, 2009).", "With spin–orbit coupling a gap in r²SCAN+U is usually too narrow, so it needn't be nearer the real one than the gap without."], "caution": "Some of these results are doubtful; see the notes after them.", "structure": {"cell": {"a": 5.652, "c": 17.553}, "sites": [["Ba", "6c", 0, 0, 0.2151], ["Be", "6c", 0, 0, 0.4181], ["U", "3a", 0, 0, 0], ["O", "18h", 0.1577, 0.8423, 0.5836]], "relaxed_in": "r²SCAN+U (U = 1 eV on uranium)", "starting_structure": "a calculated one from the Alexandria database"}, "values": {"magnetic_order": "ferromagnetic", "kind_of_order_is_decided_in_this_method": false, "net_moment_μB_per_formula_unit": 2.0, "magnetisation_T": 0.14, "site_moments_μB": {"U": 1.67}, "with_spin_orbit": {"sizes_of_spin_moments_μB": {"U": 1.59}, "net_spin_moment_μB_per_formula_unit": 1.92}, "without_it_on_the_same_k_points": {"sizes_of_spin_moments_μB": {"U": 1.67}, "net_spin_moment_μB_per_formula_unit": 2.0}, "list_of_orders": [{"order": "parallel spins", "energy_meV_per_magnetic_atom": 0}, {"order": "spins opposed in 2/3 of the U–U pairs at 5.65 Å and 1/3 at 6.70 Å", "energy_meV_per_magnetic_atom": 0.1}, {"order": "spins opposed in 2/3 of the U–U pairs at 5.65 Å and 2/3 at 6.70 Å", "energy_meV_per_magnetic_atom": 0.2}, {"order": "spins opposed in none of the U–U pairs at 5.65 Å and all at 6.70 Å", "energy_meV_per_magnetic_atom": 0.2}]}, "ground_state": {"method": "r²SCAN+U", "program": "dft", "energy_above_hull_meV_per_atom": 37}, "notes_on_the_results": {"notes": ["By their coarse meshes of k-points, the list's energies can be several meV off.", "The lowest orders that were compared lie within 1 meV per magnetic atom of each other, so in this method the crystal would order only below about 10 K, if at all, unless other pairs of spins couple more strongly.", "The magnetic order is undecided, since the lowest states are too close to rank with confidence. One of them has opposed spins and no net moment, and the values are for another.", "This is the lowest state found from five collinear starts. The list's distances and energies, per U, are from rougher runs with fewer k-points, on the structure relaxed from parallel spins. With the full k-points, and relaxed only where that promised a gain, the best other state lies 0.1 meV per U higher. The gap depends on the order: in r²SCAN+U and on the same k-points, another state, with opposed spins and no net moment, has a gap that is 0.19 eV wider. The list leaves out the state without moments, which lies at +768.", "The electrons with a U may settle in several states, and this is the lowest that a search found in this cell."]}}